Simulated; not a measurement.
{"formula": "LaSiP3", "space_group": "P2_1/c", "property": "infrared spectrum", "method": {"name": "r²SCAN, from the harmonic vibrations at Γ and the Born charges", "program": "dft", "known_error": "In our tests of r²SCAN on 200 measured infrared and Raman lines of 41 crystals, half of the frequencies were within 1.6% and nine in ten within 7%, soft ones worst, but no intensity was compared with a measurement."}, "notes": ["By symmetry, the optical modes are 15Ag + 15Bg, seen in Raman spectra alone; and 14Au + 13Bu, seen in infrared spectra alone.", "The lines are at their harmonic, transverse frequencies. Stability away from Γ wasn't calculated. Intensities are areas, averaged over directions and for a mole of the formula as it's written. A relative one has the largest as 100, and is null where symmetry forbids the line. Brackets give the direction of the field that is absorbed. Only the main shares of the kinetic energy are given. A line with no motion named may still stretch bonds."], "caution": "Some of these results are doubtful; see the notes after them.", "structure": {"cell": {"a": 4.359, "b": 12.88, "c": 7.904, "beta": 93.62}, "sites": [["La", "4e", 0.1724, 0.1876, 0.0402], ["Si", "4e", 0.4724, 0.5542, 0.82], ["P", "4e", 0.1601, 0.058, 0.4555], ["P", "4e", 0.3213, 0.7099, 0.7429], ["P", "4e", 0.3321, 0.526, 0.3986]], "relaxed_in": "r²SCAN", "starting_structure": "a calculated one from the Open Quantum Materials Database"}, "values": {"infrared_active_lines": 27, "strongest_line_cm-1": 499, "its_intensity_km_per_mol": 413, "total_intensity_km_per_mol": 2300, "highest_polar_longitudinal_frequency_cm-1": 517, "lines": [{"frequency_cm-1": 56, "symmetry": "Ag", "relative_intensity": null, "raman_active": true, "kinetic_energy": "La 90%"}, {"frequency_cm-1": 67, "symmetry": "Bu (⊥ b)", "relative_intensity": 2, "raman_active": false, "kinetic_energy": "La 49%, P 43%"}, {"frequency_cm-1": 69, "symmetry": "Au (∥ b)", "relative_intensity": 1, "raman_active": false, "kinetic_energy": "P 57%, La 22%, Si 21%"}, {"frequency_cm-1": 70, "symmetry": "Ag", "relative_intensity": null, "raman_active": true, "kinetic_energy": "La 86%"}, {"frequency_cm-1": 70, "symmetry": "Au (∥ b)", "relative_intensity": 0, "raman_active": false, "kinetic_energy": "La 49%, P 41%"}, {"frequency_cm-1": 85, "symmetry": "Bg", "relative_intensity": null, "raman_active": true, "kinetic_energy": "La 96%"}, {"frequency_cm-1": 95, "symmetry": "Bu (⊥ b)", "relative_intensity": 3, "raman_active": false, "kinetic_energy": "La 61%, P 30%"}, {"frequency_cm-1": 98, "symmetry": "Au (∥ b)", "relative_intensity": 4, "raman_active": false, "kinetic_energy": "La 47%, P 35%, Si 18%"}, {"frequency_cm-1": 107, "symmetry": "Au (∥ b)", "relative_intensity": 5, "raman_active": false, "kinetic_energy": "P 52%, La 25%, Si 23%"}, {"frequency_cm-1": 108, "symmetry": "Bu (⊥ b)", "relative_intensity": 5, "raman_active": false, "kinetic_energy": "P 62%, Si 24%"}, {"frequency_cm-1": 112, "symmetry": "Bu (⊥ b)", "relative_intensity": 15, "raman_active": false, "kinetic_energy": "P 40%, La 33%, Si 27%"}, {"frequency_cm-1": 114, "symmetry": "Bg", "relative_intensity": null, "raman_active": true, "kinetic_energy": "La 92%"}, {"frequency_cm-1": 114, "symmetry": "Ag", "relative_intensity": null, "raman_active": true, "kinetic_energy": "La 89%"}, {"frequency_cm-1": 127, "symmetry": "Bg", "relative_intensity": null, "raman_active": true, "kinetic_energy": "La 76%, P 18%"}, {"frequency_cm-1": 136, "symmetry": "Au (∥ b)", "relative_intensity": 3, "raman_active": false, "kinetic_energy": "La 69%, P 26%"}, {"frequency_cm-1": 155, "symmetry": "Ag", "relative_intensity": null, "raman_active": true, "kinetic_energy": "P 68%, Si 22%"}, {"frequency_cm-1": 163, "symmetry": "Bg", "relative_intensity": null, "raman_active": true, "kinetic_energy": "P 62%, Si 20%, La 18%"}, {"frequency_cm-1": 179, "symmetry": "Au (∥ b)", "relative_intensity": 19, "raman_active": false, "kinetic_energy": "P 81%"}, {"frequency_cm-1": 179, "symmetry": "Bu (⊥ b)", "relative_intensity": 61, "raman_active": false, "kinetic_energy": "P 85%"}, {"frequency_cm-1": 180, "symmetry": "Ag", "relative_intensity": null, "raman_active": true, "kinetic_energy": "P 81%"}, {"frequency_cm-1": 189, "symmetry": "Bu (⊥ b)", "relative_intensity": 0, "raman_active": false, "kinetic_energy": "P 94%"}, {"frequency_cm-1": 190, "symmetry": "Bg", "relative_intensity": null, "raman_active": true, "kinetic_energy": "P 76%, Si 16%"}, {"frequency_cm-1": 192, "symmetry": "Au (∥ b)", "relative_intensity": 9, "raman_active": false, "kinetic_energy": "P 86%"}, {"frequency_cm-1": 207, "symmetry": "Ag", "relative_intensity": null, "raman_active": true, "kinetic_energy": "P 66%, Si 31%"}, {"frequency_cm-1": 211, "symmetry": "Bg", "relative_intensity": null, "raman_active": true, "kinetic_energy": "P 84%"}, {"frequency_cm-1": 214, "symmetry": "Ag", "relative_intensity": null, "raman_active": true, "kinetic_energy": "P 83%, Si 16%"}, {"frequency_cm-1": 215, "symmetry": "Bg", "relative_intensity": null, "raman_active": true, "kinetic_energy": "P 65%, Si 32%"}, {"frequency_cm-1": 215, "symmetry": "Bu (⊥ b)", "relative_intensity": 9, "raman_active": false, "kinetic_energy": "P 87%"}, {"frequency_cm-1": 218, "symmetry": "Au (∥ b)", "relative_intensity": 7, "raman_active": false, "kinetic_energy": "P 87%"}, {"frequency_cm-1": 228, "symmetry": "Au (∥ b)", "relative_intensity": 30, "raman_active": false, "kinetic_energy": "P 90%"}, {"frequency_cm-1": 233, "symmetry": "Bu (⊥ b)", "relative_intensity": 17, "raman_active": false, "kinetic_energy": "P 88%"}, {"frequency_cm-1": 244, "symmetry": "Ag", "relative_intensity": null, "raman_active": true, "kinetic_energy": "P 85%"}, {"frequency_cm-1": 245, "symmetry": "Bu (⊥ b)", "relative_intensity": 81, "raman_active": false, "kinetic_energy": "P 88%"}, {"frequency_cm-1": 260, "symmetry": "Bg", "relative_intensity": null, "raman_active": true, "kinetic_energy": "P 81%, Si 18%"}, {"frequency_cm-1": 265, "symmetry": "Au (∥ b)", "relative_intensity": 2, "raman_active": false, "kinetic_energy": "P 97%"}, {"frequency_cm-1": 271, "symmetry": "Ag", "relative_intensity": null, "raman_active": true, "kinetic_energy": "P 67%, Si 32%"}, {"frequency_cm-1": 272, "symmetry": "Bg", "relative_intensity": null, "raman_active": true, "kinetic_energy": "P 81%, Si 16%"}, {"frequency_cm-1": 326, "symmetry": "Bu (⊥ b)", "relative_intensity": 10, "raman_active": false, "kinetic_energy": "P 92%", "motion": "stretches Si–P"}, {"frequency_cm-1": 326, "symmetry": "Au (∥ b)", "relative_intensity": 2, "raman_active": false, "kinetic_energy": "P 91%", "motion": "stretches Si–P"}, {"frequency_cm-1": 356, "symmetry": "Bg", "relative_intensity": null, "raman_active": true, "kinetic_energy": "P 96%"}, {"frequency_cm-1": 358, "symmetry": "Ag", "relative_intensity": null, "raman_active": true, "kinetic_energy": "P 96%"}, {"frequency_cm-1": 390, "symmetry": "Bg", "relative_intensity": null, "raman_active": true, "kinetic_energy": "Si 51%, P 49%", "motion": "stretches Si–P"}, {"frequency_cm-1": 391, "symmetry": "Ag", "relative_intensity": null, "raman_active": true, "kinetic_energy": "Si 51%, P 48%", "motion": "stretches Si–P"}, {"frequency_cm-1": 427, "symmetry": "Bu (⊥ b)", "relative_intensity": 55, "raman_active": false, "kinetic_energy": "Si 59%, P 41%", "motion": "stretches Si–P"}, {"frequency_cm-1": 427, "symmetry": "Au (∥ b)", "relative_intensity": 0, "raman_active": false, "kinetic_energy": "Si 58%, P 42%", "motion": "stretches Si–P"}, {"frequency_cm-1": 448, "symmetry": "Bg", "relative_intensity": null, "raman_active": true, "kinetic_energy": "P 99%", "motion": "stretches P–P"}, {"frequency_cm-1": 449, "symmetry": "Ag", "relative_intensity": null, "raman_active": true, "kinetic_energy": "P 99%", "motion": "stretches P–P"}, {"frequency_cm-1": 459, "symmetry": "Bu (⊥ b)", "relative_intensity": 99, "raman_active": false, "kinetic_energy": "Si 60%, P 40%", "motion": "stretches Si–P"}, {"frequency_cm-1": 459, "symmetry": "Ag", "relative_intensity": null, "raman_active": true, "kinetic_energy": "P 99%", "motion": "stretches P–P"}, {"frequency_cm-1": 459, "symmetry": "Bg", "relative_intensity": null, "raman_active": true, "kinetic_energy": "P 99%", "motion": "stretches P–P"}, {"frequency_cm-1": 461, "symmetry": "Au (∥ b)", "relative_intensity": 1, "raman_active": false, "kinetic_energy": "Si 59%, P 41%", "motion": "stretches Si–P"}, {"frequency_cm-1": 499, "symmetry": "Au (∥ b)", "relative_intensity": 100, "raman_active": false, "kinetic_energy": "Si 62%, P 38%", "motion": "stretches Si–P"}, {"frequency_cm-1": 499, "symmetry": "Bg", "relative_intensity": null, "raman_active": true, "kinetic_energy": "Si 56%, P 44%", "motion": "stretches Si–P"}, {"frequency_cm-1": 501, "symmetry": "Ag", "relative_intensity": null, "raman_active": true, "kinetic_energy": "Si 57%, P 43%", "motion": "stretches Si–P"}, {"frequency_cm-1": 511, "symmetry": "Bu (⊥ b)", "relative_intensity": 14, "raman_active": false, "kinetic_energy": "Si 61%, P 39%", "motion": "stretches Si–P"}, {"frequency_cm-1": 527, "symmetry": "Ag", "relative_intensity": null, "raman_active": true, "kinetic_energy": "Si 63%, P 37%", "motion": "stretches Si–P"}, {"frequency_cm-1": 536, "symmetry": "Bg", "relative_intensity": null, "raman_active": true, "kinetic_energy": "Si 62%, P 37%", "motion": "stretches Si–P"}]}, "ground_state": {"method": "r²SCAN", "program": "dft", "energy_above_hull_meV_per_atom": 5, "magnetic_order": "none"}, "notes_on_the_results": {"notes": ["The second strongest line, at 459 cm⁻¹, is 99% as strong as the strongest, so a small error could make them change places.", "The Born charges, as means over directions and each element's atoms, are 3.96 for La, 2.25 for Si and −2.07 for P.", "The remaining notes are on the crystal's structure and ground state.", "The crystal lies 5 meV per atom above another structure of this formula, one from the Materials Project in space group Pna2_1.", "At its size, the gap in r²SCAN is typically 20 to 40% too narrow, by our tests, and can be under half the real one."]}, "run_times": {"this_property": ["r²SCAN DFPT Γ-point phonons, permittivity and Born charges with their ground state (20 atoms, 56 k-points, 56-point k-mesh for the density and further k-points of its own for the field's response): 2.0 min on 16 vCPUs (AMD EPYC)."]}}